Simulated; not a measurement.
{"material": "amorphous SiO₂/largely crystalline HfO₂ with an oxide layer of 75% Ge and 25% Sc", "family": "dipole layers between amorphous silica and largely crystalline hafnia", "design": {"dopant": "Ge", "codopant": "Sc", "share": 25}, "added_cations_1e14_per_cm2": {"Ge": 5.44, "Sc": 1.81}, "method": "Learned potentials made this structure. NEP89 quenched the two films, and PET-MAD relaxed them, and then, with every mass set to 25 u, melted the middle of the stack at 5000 K, held it at 3200 K for 4.5 ps, cooled it to 1400 K in 9 ps and then to 100 K, and relaxed it. r²SCAN at 500 eV (PAW, Γ point, dipole correction) then relaxed it for up to 12 steps, towards 0.12 eV/Å. Atoms tagged 0 stayed where the potentials put them, and those tagged 2 moved as one body. The undoped stacks' and crystalline oxides' values were calculated beforehand in the DFT code, with the same PAW files. A threshold shift is the vacuum step of a blank, which is the same stack with a layer of HfO₂, less this stack's.", "check_against_measurements": "This method missed its check: for six elements, differences between mean shifts were 0.32 V off, where 0.25 was allowed and predicting no change gives 0.44. That supports a large change's direction, and not its size. The other quantities are unchecked. No measured shift was compared for Ge. Measured with Sc alone, in other stacks: −0.05 V for a whole film of its oxide, with fixed charge taken out (Adachi et al., ECS Transactions 11(4), 157, 2007).", "limits": "There is no silicon channel, gate metal or fixed charge, and the layer was put at the interface by hand. The potentials have no explicit long-range electrostatics. PET-MAD's energies favour large dipoles more than r²SCAN's do, so it probably exaggerates differences between layers. The slab's free faces can set its gap. The melt's height is fixed by an assumed volume for each oxide, which the added thickness mostly repeats.", "note": "This is one small glass. Its step scatters from glass to glass by 0.6 to 1.2 V, depending on the layer, so only the mean of many is a prediction. A state's shares are as the DFT code divides it among the atoms, and another division would give other shares.", "zero_of_the_shifts": "The blank only adds HfO₂ to HfO₂, which should shift nothing, yet its vacuum step lies 0.26 ± 0.05 V from that of the stack with no layer, for an unknown cause. So the zero of these shifts is unsure by about that much, and those from the blank were mostly more negative than the measured ones. This layer's mean shift is negative from the blank and positive from the stack with no layer, so the calculation doesn't show which way it moves a threshold.", "threshold_shift_of_all_cells_V": {"mean": -0.176, "standard_error": 0.079, "cells": 125, "mean_from_the_stack_with_no_layer": 0.093}, "r2SCAN": {"vacuum_step_hafnia_less_silica_eV": -2.038, "slab_gap_eV": 3.603, "highest_filled_state_shares": {"O": 0.95, "Si": 0.03, "Hf": 0.0, "Ge": 0.0, "Sc": 0.01}, "lowest_empty_state_shares": {"O": 0.58, "Si": 0.01, "Hf": 0.12, "Ge": 0.28, "Sc": 0.01}, "threshold_shift_V": 0.489, "largest_force_left_eV_per_angstrom": 0.332, "dopants": {"Ge": {"effective_coordination_number": 4.25, "oxygen_bond_angstrom": 1.785, "share_of_its_oxygens_on_Si": 0.18, "share_of_its_oxygens_on_Hf": 0.73}, "Sc": {"effective_coordination_number": 4.39, "oxygen_bond_angstrom": 2.043, "share_of_its_oxygens_on_Si": 0.6, "share_of_its_oxygens_on_Hf": 0.4}}, "Si_O_Si_bridges": 40, "oxygens_on_one_Si": 16, "O_O_bonds": 0}, "structure_from_the_learned_potentials": {"cell_angstrom": [10.5, 10.5, 29.0], "elements": "O O Si O O O O O O O Si O O O Si Si O O Si Si O O Si Si O O Si O Si Si O Si Si Si Si Si O Si Si O Si O Si O O O O O Si O O O O O O Si O O O O O O O Si O O Si O O O O O Hf O O Hf O O O O O Hf Hf Hf O Hf O O O O Hf O O O Hf O O Hf Hf O O O O O O O Hf O O O Hf Hf Hf O O O O O O O O Hf O O O Hf Hf Hf O Hf O Hf O O Hf O O O O Hf Hf Hf O O O Ge O Sc O O O O Ge Ge O Sc O O O O O Ge O Ge Ge O O", "tags": "01011101001011010000100101111100011100000000010100001111011111011111100021121221221111222221221111221121121221112112212122112112122221121122122111111111111111111111111", "positions_angstrom": [[8.918, 8.432, 8.34], [3.142, 10.44, 12.245], [9.775, 1.052, 7.106], [7.86, 10.037, 10.083], [9.763, 8.21, 10.814], [7.323, 2.067, 10.636], [4.837, 8.443, 7.938], [10.223, 6.837, 13.114], [6.283, 1.078, 8.554], [0.777, 1.049, 6.519], [5.817, 7.205, 11.093], [5.702, 6.305, 5.51], [0.765, 0.358, 11.03], [4.86, 6.645, 9.914], [7.134, 6.383, 6.382], [1.505, 10.393, 12.392], [3.78, 4.45, 5.255], [2.109, 9.531, 5.394], [1.842, 8.138, 6.235], [5.511, 2.351, 7.908], [7.451, 1.123, 13.433], [2.535, 3.349, 7.208], [4.111, 5.93, 5.905], [9.283, 4.014, 10.416], [6.579, 3.515, 7.685], [1.14, 8.841, 12.586], [0.427, 1.462, 9.915], [4.756, 3.601, 16.108], [7.301, 0.401, 14.848], [8.47, 8.548, 9.903], [4.159, 5.885, 7.529], [8.142, 3.76, 7.407], [2.794, 3.078, 8.777], [4.62, 2.907, 17.578], [1.43, 5.198, 10.784], [0.372, 7.619, 11.846], [8.94, 2.442, 6.807], [2.239, 0.499, 6.092], [9.228, 8.556, 6.749], [8.087, 7.658, 5.98], [5.133, 6.892, 8.372], [8.111, 5.044, 6.382], [3.501, 2.99, 5.944], [4.367, 2.756, 8.977], [4.866, 2.257, 6.434], [10.211, 2.688, 10.638], [2.849, 6.98, 5.586], [3.358, 3.321, 18.54], [3.508, 9.333, 8.267], [3.264, 0.193, 7.373], [6.653, 6.576, 7.924], [2.259, 8.384, 7.804], [7.249, 7.603, 10.461], [1.601, 6.794, 11.088], [1.635, 4.452, 12.247], [4.255, 9.812, 11.247], [0.204, 7.961, 6.292], [2.372, 4.408, 9.707], [8.378, 4.168, 11.727], [5.987, 5.91, 12.042], [4.979, 8.432, 11.769], [2.759, 7.423, 19.113], [8.663, 4.085, 8.918], [6.756, 0.708, 10.064], [3.467, 9.6, 9.84], [10.386, 5.204, 10.345], [5.68, 5.238, 13.449], [1.861, 1.878, 9.282], [0.684, 9.009, 15.702], [9.102, 10.183, 6.497], [2.8, 1.732, 5.161], [9.939, 0.973, 8.726], [10.439, 8.06, 23.412], [7.008, 5.396, 14.349], [0.83, 2.304, 19.285], [6.938, 2.812, 23.414], [4.321, 1.324, 17.498], [1.692, 4.105, 23.786], [3.439, 1.337, 22.025], [1.743, 1.333, 16.485], [10.437, 9.311, 21.828], [3.439, 2.81, 23.412], [1.498, 8.575, 17.571], [9.397, 6.688, 18.269], [5.855, 6.848, 16.338], [10.352, 3.834, 19.754], [8.689, 1.666, 23.839], [3.439, 6.588, 22.027], [6.94, 6.587, 22.026], [8.687, 9.355, 23.786], [8.689, 5.474, 22.314], [8.872, 10.338, 20.224], [10.44, 6.589, 22.023], [1.688, 1.664, 23.837], [0.218, 0.457, 15.498], [0.047, 8.076, 19.243], [1.626, 10.41, 20.244], [2.208, 1.262, 18.332], [3.439, 8.061, 23.414], [5.188, 1.664, 23.838], [5.53, 9.157, 17.802], [6.197, 9.703, 15.029], [10.438, 1.338, 22.026], [6.079, 3.19, 18.281], [3.379, 8.584, 16.017], [5.189, 6.914, 23.838], [3.687, 6.658, 15.724], [6.938, 9.31, 21.83], [10.438, 4.062, 21.832], [3.032, 9.862, 18.202], [6.969, 9.666, 19.624], [7.763, 2.106, 17.447], [6.94, 8.06, 23.413], [2.584, 3.418, 14.532], [5.595, 7.743, 19.708], [5.184, 4.105, 23.787], [8.685, 4.107, 23.788], [7.899, 8.149, 18.483], [6.939, 1.338, 22.027], [7.158, 5.795, 18.079], [8.691, 6.914, 23.839], [5.189, 0.224, 22.314], [8.439, 3.045, 19.284], [4.187, 1.11, 14.717], [3.438, 4.061, 21.828], [4.664, 10.228, 16.157], [6.999, 4.443, 19.68], [1.687, 0.225, 22.311], [5.129, 5.163, 20.124], [5.188, 5.475, 22.314], [5.188, 9.355, 23.787], [8.687, 0.226, 22.313], [6.938, 4.06, 21.83], [1.472, 5.129, 20.118], [3.891, 8.939, 19.754], [1.687, 9.355, 23.784], [10.163, 4.682, 17.852], [0.572, 6.881, 17.093], [3.439, 9.309, 21.829], [10.439, 2.811, 23.414], [3.266, 5.352, 19.286], [1.688, 5.475, 22.314], [1.687, 6.914, 23.839], [8.752, 6.681, 16.201], [9.69, 2.193, 16.522], [10.496, 9.754, 19.849], [5.198, 10.474, 20.227], [7.219, 2.739, 12.389], [10.492, 4.523, 14.818], [8.771, 10.468, 15.382], [6.667, 1.516, 15.908], [5.357, 3.576, 13.351], [9.819, 3.919, 16.297], [7.288, 5.706, 16.042], [3.529, 5.693, 17.378], [0.003, 7.171, 15.028], [7.335, 0.532, 18.35], [5.458, 0.342, 10.983], [0.399, 10.267, 18.086], [8.025, 4.069, 16.31], [8.79, 5.512, 20.089], [6.253, 7.504, 18.013], [1.911, 6.252, 14.742], [1.585, 4.702, 13.944], [4.216, 2.807, 14.611], [4.39, 5.88, 14.088], [0.935, 0.695, 13.684]]}, "structure_after_r2SCAN": {"cell_angstrom": [10.5, 10.5, 29.0], "elements": "O O Si O O O O O O O Si O O O Si Si O O Si Si O O Si Si O O Si O Si Si O Si Si Si Si Si O Si Si O Si O Si O O O O O Si O O O O O O Si O O O O O O O Si O O Si O O O O O Hf O O Hf O O O O O Hf Hf Hf O Hf O O O O Hf O O O Hf O O Hf Hf O O O O O O O Hf O O O Hf Hf Hf O O O O O O O O Hf O O O Hf Hf Hf O Hf O Hf O O Hf O O O O Hf Hf Hf O O O Ge O Sc O O O O Ge Ge O Sc O O O O O Ge O Ge Ge O O", "tags": "01011101001011010000100101111100011100000000010100001111011111011111100021121221221111222221221111221121121221112112212122112112122221121122122111111111111111111111111", "positions_angstrom": [[8.918, 8.432, 8.34], [3.206, 10.374, 12.245], [9.775, 1.052, 7.106], [7.98, 10.173, 10.073], [9.752, 8.258, 10.852], [7.228, 2.125, 10.694], [4.837, 8.443, 7.938], [10.513, 6.8, 13.093], [6.283, 1.078, 8.554], [0.777, 1.049, 6.519], [5.877, 7.238, 11.043], [5.702, 6.305, 5.51], [0.798, 0.341, 11.028], [4.879, 6.641, 9.92], [7.134, 6.383, 6.382], [1.585, 10.457, 12.39], [3.78, 4.45, 5.255], [2.109, 9.531, 5.394], [1.842, 8.138, 6.235], [5.511, 2.351, 7.908], [8.282, 0.863, 13.274], [2.535, 3.349, 7.208], [4.111, 5.93, 5.905], [9.355, 4.072, 10.379], [6.579, 3.515, 7.685], [1.098, 8.916, 12.699], [0.398, 1.46, 9.937], [5.408, 3.757, 15.979], [8.091, 0.454, 14.813], [8.502, 8.657, 9.888], [4.159, 5.885, 7.529], [8.142, 3.76, 7.407], [2.794, 3.078, 8.777], [5.4, 3.109, 17.461], [1.58, 5.315, 10.67], [0.431, 7.675, 11.799], [8.94, 2.442, 6.807], [2.239, 0.499, 6.092], [9.228, 8.556, 6.749], [8.087, 7.658, 5.98], [5.133, 6.892, 8.372], [8.111, 5.044, 6.382], [3.501, 2.99, 5.944], [4.367, 2.756, 8.977], [4.866, 2.257, 6.434], [10.097, 2.629, 10.706], [2.849, 6.98, 5.586], [4.178, 3.504, 18.47], [3.508, 9.333, 8.267], [3.264, 0.193, 7.373], [6.653, 6.576, 7.924], [2.259, 8.384, 7.804], [7.209, 7.798, 10.353], [1.636, 6.945, 10.925], [1.975, 4.625, 12.098], [4.295, 9.748, 11.231], [0.204, 7.961, 6.292], [2.461, 4.491, 9.586], [8.494, 4.304, 11.703], [6.325, 5.963, 11.888], [4.971, 8.364, 11.81], [3.656, 7.66, 18.915], [8.663, 4.085, 8.918], [6.772, 0.746, 10.068], [3.468, 9.568, 9.845], [10.531, 5.169, 10.27], [6.406, 5.266, 13.304], [1.818, 1.949, 9.341], [1.595, 9.342, 15.53], [9.102, 10.183, 6.497], [2.8, 1.732, 5.161], [9.939, 0.973, 8.726], [11.298, 8.331, 23.234], [7.735, 5.674, 14.117], [1.635, 2.571, 19.146], [7.798, 3.084, 23.236], [5.169, 1.522, 17.379], [2.551, 4.377, 23.608], [4.298, 1.608, 21.847], [2.525, 1.703, 16.354], [11.296, 9.583, 21.65], [4.298, 3.082, 23.234], [2.327, 8.792, 17.361], [10.176, 6.974, 18.045], [6.551, 6.972, 16.276], [11.156, 4.107, 19.579], [9.548, 1.938, 23.66], [4.298, 6.859, 21.848], [7.799, 6.858, 21.848], [9.546, 9.627, 23.608], [9.548, 5.746, 22.136], [9.723, 10.603, 20.035], [11.299, 6.861, 21.844], [2.547, 1.936, 23.658], [0.906, 0.718, 15.554], [0.871, 8.32, 19.051], [2.475, 10.66, 20.045], [3.016, 1.541, 18.182], [4.298, 8.332, 23.235], [6.048, 1.936, 23.66], [6.225, 9.334, 17.725], [6.938, 9.824, 15.119], [11.298, 1.61, 21.848], [6.857, 3.483, 18.107], [4.115, 8.671, 15.914], [6.049, 7.186, 23.66], [4.343, 6.74, 15.566], [7.797, 9.582, 21.652], [11.297, 4.333, 21.654], [3.837, 10.123, 17.967], [7.816, 9.91, 19.468], [8.479, 2.361, 17.279], [7.799, 8.331, 23.235], [3.344, 3.551, 14.131], [6.466, 7.996, 19.619], [6.044, 4.377, 23.609], [9.545, 4.378, 23.61], [8.7, 8.456, 18.25], [7.798, 1.609, 21.848], [8.028, 6.091, 17.974], [9.55, 7.186, 23.66], [6.048, 0.496, 22.135], [9.249, 3.324, 19.103], [4.911, 1.226, 14.602], [4.298, 4.332, 21.65], [5.311, 10.369, 16.074], [7.836, 4.72, 19.509], [2.547, 0.496, 22.133], [5.964, 5.435, 19.944], [6.048, 5.746, 22.136], [6.047, 9.626, 23.608], [9.547, 0.497, 22.135], [7.798, 4.331, 21.652], [2.297, 5.397, 19.949], [4.754, 9.215, 19.525], [2.546, 9.627, 23.606], [10.975, 4.971, 17.676], [1.296, 7.188, 16.81], [4.298, 9.581, 21.651], [11.298, 3.082, 23.236], [4.075, 5.58, 19.13], [2.547, 5.747, 22.136], [2.547, 7.186, 23.66], [9.492, 6.979, 15.983], [10.408, 2.437, 16.494], [11.342, 10.004, 19.648], [6.046, 10.734, 20.062], [7.859, 2.57, 12.4], [11.233, 4.424, 14.639], [9.514, 10.553, 15.491], [7.545, 1.812, 15.624], [6.172, 3.598, 13.327], [10.557, 4.152, 16.177], [8.05, 5.99, 15.792], [4.084, 5.782, 17.192], [0.729, 7.608, 14.745], [8.057, 0.781, 18.173], [5.519, 0.233, 10.96], [1.223, 10.522, 17.881], [8.774, 4.365, 16.151], [9.639, 5.783, 19.94], [7.055, 7.717, 17.896], [2.552, 6.415, 14.502], [2.228, 4.824, 13.776], [4.916, 2.93, 14.498], [5.132, 5.811, 14.091], [1.222, 0.919, 13.626]]}, "run_times": ["melt and quench of 2 cells with the learned potential PET-MAD, 64 runs (167 atoms): 2,068 to 11,118 s each on 4 vCPUs (AMD EPYC, Intel Xeon).", "r²SCAN relaxation, 128 runs (167 atoms): 99 to 1,210 s each on 16 vCPUs (AMD EPYC, Intel Xeon).", "HSE06 single point, 4 runs (167 atoms): 429 to 736 s each on 16 vCPUs (AMD EPYC)."]}